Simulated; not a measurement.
{"formula": "CaRuZn3", "space_group": "Cmcm", "property": "orbital make-up of the electronic states", "method": {"name": "r²SCAN, with Löwdin's projections of the states", "program": "our DFT code", "known_error": "In our tests on 61 crystals, our DFT code and VASP agreed within 0.05 eV on a centre and 1 point on a share nine times in ten, but another choice of orbitals often changes a share by 10 to 60% of itself, and typically moves a centre by 0.1 eV, or by 0.3 for an early metal's d and 0.7 for a metal's p."}, "notes": ["Our DFT code projects the states on free atoms' orbitals, made orthogonal by Löwdin's method, and our own script averages over energy, so counts and shares are approximate.", "A shell's centre is the mean energy of the middle 80% of its filled states, over all its element's atoms, and its marks are the means around their 10% and 90% points. Its count includes its share of the bonds, so a formally empty shell has one too.", "In our tests against measurement (in arXiv:1505.05245 and arXiv:2007.11150), r²SCAN put the d states of Zn and Cd 1.6 to 3.2 eV too high.", "Energies are from the Fermi level, and states are counted down to −12 eV, or −17 for Zn 3d. A shell may have gaps between its marks, so its centre is a mean and needn't be a level. Weight in a distant band can pull a mark far out, and the centre too.", "Densities of states are of both spins, and are converged to about 5%, except beside narrow peaks and in dips. Those at the Fermi level are averaged over about 0.1 eV, so beside a steep edge they take in its tail.", "The empty d shell of Ca is projected on for the shares, and not for the counts.", "The d shell of Ca is wide enough to take in part of the neighbours' states, so its weight at the Fermi level can be too high."], "caution": "Some of these results are doubtful; see the notes after them.", "values": {"filled_shells": {"Ru 4d": {"electrons_per_atom": 7.8, "centre_eV": -2.42, "lower_mark_eV": -4.7, "upper_mark_eV": -0.8}, "Zn 3d": {"electrons_per_atom": 10.0, "centre_eV": -7.53, "lower_mark_eV": -8.0, "upper_mark_eV": -7.1}}, "states_at_the_fermi_level_per_eV_per_atom": 0.44, "mean_states_per_eV_per_atom_in_ranges_from_the_fermi_level": {"−1.5 to 0 eV": 0.51, "−0.3 to 0 eV": 0.38, "0 to 0.3 eV": 0.61, "0 to 1.5 eV": 0.54}, "shares_at_the_fermi_level_percent": {"Ru 4d": 38, "Ca 3d": 15, "Zn 3d": 2, "the rest": 46}, "states_at_the_fermi_level_per_eV_per_atom_of_its_element": {"Ca 3d": 0.34, "Ru 4d": 0.84, "Zn 3d": 0.011}}, "structure": {"cell": {"a": 5.672, "b": 12.229, "c": 5.091}, "sites": [["Ca", "4c", 0, 0.4005, 0.25], ["Ru", "4a", 0, 0, 0], ["Zn", "4c", 0, 0.8101, 0.25], ["Zn", "8g", 0.2293, 0.1501, 0.25]], "relaxed_in": "r²SCAN", "starting_structure": "a calculated one from the Alexandria database"}, "ground_state": {"method": "r²SCAN", "program": "our DFT code", "energy_above_hull_meV_per_atom": 69, "magnetic_order": "none"}, "notes_on_the_results": {"notes": ["Within 1.5 eV of the Fermi level the density of states, per eV and atom and averaged over about 0.1 eV, is highest (0.72) at the lower end of that range. Within 1.5 eV of the Fermi level it is lowest (0.37) at −0.15 eV.", "The rest of the states lies in shells that aren't named, such as most elements' outer s, or in no orbital, as between the atoms. At the Fermi level it is so large that the named shells are a poor description. Most metals' empty p shells aren't projected on, so their neighbours' counts and shares take in part of that weight."]}, "run_times": {"this_property": ["Our DFT code, r²SCAN single point with density of states, 2 runs (10 atoms, 7×7×7 k-mesh, 13×13×13 k-mesh for the density of states): 24 to 29 s each on 16 vCPUs (AMD EPYC).", "Of these, the runs added for the analysis of the shells (methods run: r²SCAN) used 7.7 vCPU-minutes.", "Of these, the runs added for the analysis of the Fermi level (methods run: r²SCAN) used 6.4 vCPU-minutes.", "A calculation may also rest on runs that weren't added for it."]}}